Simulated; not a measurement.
{"series": "Core levels of the products of the adsorption of MoOCl4 on Si(100)", "what_changes": "how the surface is ended", "about": "These values are gathered from the members' own records, and the series may have further members that aren't given here. A pair of members is compared in the methods that have both. The methods disagree on it if two put it in opposite orders, each by more than any stated margin, and it's otherwise too close to tell if one is within that margin. Signs are counted likewise. A percentage is null where the mean size is within the margin. Agreement between methods doesn't show that they're right.", "quantities": [{"quantity": "Mo 3d5/2 binding energy from the clean face's vacuum level, in eV", "methods_and_checks": ["Plane-wave PAW DFT in VASP 6.6.1, as the difference of total energies with and without a core hole, corrected on a surface for the hole's periodic images. Each functional takes the same structure, which r²SCAN+rVV10 in our DFT code relaxed, mostly from a learned potential's proposal. Each element's binding energies are tied to one measured line, so the functionals' agreement on their size shows little, and it's their changes between members that test them. The runs have a frozen core, and on our test molecules r²SCAN's 2p shifts of Al, Si, P and S were on average 6 to 7% larger than all-electron PySCF's, by up to 0.6 eV, and some metals' were off by as large a share or more. A small shift whose initial- and final-state parts nearly cancel can be off by a larger one. A member with unlike atoms of an element gives the sort that its note names. Unless the quantity names an element, that atom can be of another element from one member to the next, as the one that binds comes first. Outside metals each face has its own zero, its vacuum level, so a change of binding energy between faces includes that of their potentials, and spectra wouldn't show it as it stands. Members can differ in their site and coverage, and their own records have the known errors."], "members": [{"member": "bare Si(100), with buckled dimers (p(2×2))", "note": "3d5/2 of Mo in Cl2MoO, bonded to O and 2 Cl, and to Si of the surface; its own record has a doubt; its sort is unchecked against measurements. Its energy was slow to settle, probably as electrons drifted into a level that the hole pulls down, so every functional's value may include some or all of that transfer.", "r²SCAN": 234.28, "HSE06": 234.68, "PBEsol": 234.02}, {"member": "Si(100)-(2×1), with one H on each dimer atom", "note": "3d5/2 of Mo in Cl4HMo, bonded to H and 4 Cl; its own record has a doubt; its sort is unchecked against measurements. Its energy was slow to settle, probably as electrons drifted into a level that the hole pulls down, so every functional's value may include some or all of that transfer. Its values, but for PBEsol's, are from a second start, which stops sooner, with less transfer of electrons, and where a transfer is real the first may be the better.", "HSE06": 235.91, "PBEsol": 234.91}]}, {"quantity": "shift from free MoOCl4's Mo bonded to O and 4 Cl, in eV", "methods_and_checks": ["Plane-wave PAW DFT in VASP 6.6.1, as the difference of total energies with and without a core hole, corrected on a surface for the hole's periodic images. Each functional takes the same structure, which r²SCAN+rVV10 in our DFT code relaxed, mostly from a learned potential's proposal. Each element's binding energies are tied to one measured line, so the functionals' agreement on their size shows little, and it's their changes between members that test them. The runs have a frozen core, and on our test molecules r²SCAN's 2p shifts of Al, Si, P and S were on average 6 to 7% larger than all-electron PySCF's, by up to 0.6 eV, and some metals' were off by as large a share or more. A small shift whose initial- and final-state parts nearly cancel can be off by a larger one. A member with unlike atoms of an element gives the sort that its note names. Unless the quantity names an element, that atom can be of another element from one member to the next, as the one that binds comes first. Outside metals each face has its own zero, its vacuum level, so a change of binding energy between faces includes that of their potentials, and spectra wouldn't show it as it stands. Members can differ in their site and coverage, and their own records have the known errors."], "members": [{"member": "bare Si(100), with buckled dimers (p(2×2))", "note": "3d5/2 of Mo in Cl2MoO, bonded to O and 2 Cl, and to Si of the surface; counted from free MoOCl4's Mo bonded to O and 4 Cl; its own record has a doubt; its sort is unchecked against measurements. Its energy was slow to settle, probably as electrons drifted into a level that the hole pulls down, so every functional's value may include some or all of that transfer.", "r²SCAN": -5.8, "HSE06": -6.11, "PBEsol": -5.51}, {"member": "Si(100)-(2×1), with one H on each dimer atom", "note": "3d5/2 of Mo in Cl4HMo, bonded to H and 4 Cl; counted from free MoOCl4's Mo bonded to O and 4 Cl; its own record has a doubt; its sort is unchecked against measurements. Its energy was slow to settle, probably as electrons drifted into a level that the hole pulls down, so every functional's value may include some or all of that transfer. Its values, but for PBEsol's, are from a second start, which stops sooner, with less transfer of electrons, and where a transfer is real the first may be the better.", "r²SCAN": -4.69, "HSE06": -4.88, "PBEsol": -4.62}], "agreement": {"margin": 0.1, "all methods": {"on_each_member's_sign": {"agree": 2, "disagree": 0}, "on_each_pair's_order": {"agree": 1, "disagree": 0}}, "HSE06 against r²SCAN": {"on_each_member's_sign": {"agree": 2, "disagree": 0}, "on_each_pair's_order": {"agree": 1, "disagree": 0}, "mean_difference": -0.25, "mean_absolute_difference_as_percent_of_the_mean_size": 4.8, "mean_absolute_difference_in_changes_between_members_as_percent_of_their_mean_size": 10.8}, "PBEsol against r²SCAN": {"on_each_member's_sign": {"agree": 2, "disagree": 0}, "on_each_pair's_order": {"agree": 1, "disagree": 0}, "mean_difference": 0.18, "mean_absolute_difference_as_percent_of_the_mean_size": 3.4, "mean_absolute_difference_in_changes_between_members_as_percent_of_their_mean_size": 19.8}}}, {"quantity": "Cl 2p3/2 binding energy from the clean face's vacuum level, in eV", "methods_and_checks": ["Plane-wave PAW DFT in VASP 6.6.1, as the difference of total energies with and without a core hole, corrected on a surface for the hole's periodic images. Each functional takes the same structure, which r²SCAN+rVV10 in our DFT code relaxed, mostly from a learned potential's proposal. Each element's binding energies are tied to one measured line, so the functionals' agreement on their size shows little, and it's their changes between members that test them. The runs have a frozen core, and on our test molecules r²SCAN's 2p shifts of Al, Si, P and S were on average 6 to 7% larger than all-electron PySCF's, by up to 0.6 eV, and some metals' were off by as large a share or more. A small shift whose initial- and final-state parts nearly cancel can be off by a larger one. A member with unlike atoms of an element gives the sort that its note names. Unless the quantity names an element, that atom can be of another element from one member to the next, as the one that binds comes first. Outside metals each face has its own zero, its vacuum level, so a change of binding energy between faces includes that of their potentials, and spectra wouldn't show it as it stands. Members can differ in their site and coverage, and their own records have the known errors."], "members": [{"member": "bare Si(100), with buckled dimers (p(2×2))", "note": "2p3/2 of Cl, bonded to Si of the surface; its sort is unchecked against measurements", "r²SCAN": 204.03, "HSE06": 203.95, "PBEsol": 203.96}, {"member": "Si(100)-(2×1), with one H on each dimer atom", "note": "2p3/2 of Cl in Cl4HMo, bonded to Mo; the mean of 1 at 203.27 and 3 at 203.77 in r²SCAN; its own record has a doubt; its sort is unchecked against measurements. At least one line's energy was slow to settle, probably as electrons drifted into a level that the hole pulls down, so every functional's value may include some or all of that transfer.", "r²SCAN": 203.64, "HSE06": 203.66, "PBEsol": 203.62}], "agreement": {"margin": 0.1, "all methods": {"on_each_member's_sign": {"agree": 2, "disagree": 0}, "on_each_pair's_order": {"agree": 1, "disagree": 0}}, "HSE06 against r²SCAN": {"on_each_member's_sign": {"agree": 2, "disagree": 0}, "on_each_pair's_order": {"agree": 1, "disagree": 0}, "mean_difference": -0.03, "mean_absolute_difference_as_percent_of_the_mean_size": 0.0, "mean_absolute_difference_in_changes_between_members_as_percent_of_their_mean_size": 25.6}, "PBEsol against r²SCAN": {"on_each_member's_sign": {"agree": 2, "disagree": 0}, "on_each_pair's_order": {"agree": 1, "disagree": 0}, "mean_difference": -0.045, "mean_absolute_difference_as_percent_of_the_mean_size": 0.0, "mean_absolute_difference_in_changes_between_members_as_percent_of_their_mean_size": 12.8}}}, {"quantity": "shift from free MoOCl4's Cl bonded to Mo, in eV", "methods_and_checks": ["Plane-wave PAW DFT in VASP 6.6.1, as the difference of total energies with and without a core hole, corrected on a surface for the hole's periodic images. Each functional takes the same structure, which r²SCAN+rVV10 in our DFT code relaxed, mostly from a learned potential's proposal. Each element's binding energies are tied to one measured line, so the functionals' agreement on their size shows little, and it's their changes between members that test them. The runs have a frozen core, and on our test molecules r²SCAN's 2p shifts of Al, Si, P and S were on average 6 to 7% larger than all-electron PySCF's, by up to 0.6 eV, and some metals' were off by as large a share or more. A small shift whose initial- and final-state parts nearly cancel can be off by a larger one. A member with unlike atoms of an element gives the sort that its note names. Unless the quantity names an element, that atom can be of another element from one member to the next, as the one that binds comes first. Outside metals each face has its own zero, its vacuum level, so a change of binding energy between faces includes that of their potentials, and spectra wouldn't show it as it stands. Members can differ in their site and coverage, and their own records have the known errors."], "members": [{"member": "bare Si(100), with buckled dimers (p(2×2))", "note": "2p3/2 of Cl, bonded to Si of the surface; counted from free MoOCl4's Cl bonded to Mo; its sort is unchecked against measurements", "r²SCAN": -1.76, "HSE06": -1.89, "PBEsol": -1.85}, {"member": "Si(100)-(2×1), with one H on each dimer atom", "note": "2p3/2 of Cl in Cl4HMo, bonded to Mo; the mean of 1 at -2.52 and 3 at -2.02 in r²SCAN; counted from free MoOCl4's Cl bonded to Mo; its own record has a doubt; its sort is unchecked against measurements. At least one line's energy was slow to settle, probably as electrons drifted into a level that the hole pulls down, so every functional's value may include some or all of that transfer.", "r²SCAN": -2.15, "HSE06": -2.18, "PBEsol": -2.19}], "agreement": {"margin": 0.1, "all methods": {"on_each_member's_sign": {"agree": 2, "disagree": 0}, "on_each_pair's_order": {"agree": 1, "disagree": 0}}, "HSE06 against r²SCAN": {"on_each_member's_sign": {"agree": 2, "disagree": 0}, "on_each_pair's_order": {"agree": 1, "disagree": 0}, "mean_difference": -0.08, "mean_absolute_difference_as_percent_of_the_mean_size": 4.1, "mean_absolute_difference_in_changes_between_members_as_percent_of_their_mean_size": 25.6}, "PBEsol against r²SCAN": {"on_each_member's_sign": {"agree": 2, "disagree": 0}, "on_each_pair's_order": {"agree": 1, "disagree": 0}, "mean_difference": -0.065, "mean_absolute_difference_as_percent_of_the_mean_size": 3.3, "mean_absolute_difference_in_changes_between_members_as_percent_of_their_mean_size": 12.8}}}, {"quantity": "O 1s binding energy from the clean face's vacuum level, in eV", "methods_and_checks": ["Plane-wave PAW DFT in VASP 6.6.1, as the difference of total energies with and without a core hole, corrected on a surface for the hole's periodic images. Each functional takes the same structure, which r²SCAN+rVV10 in our DFT code relaxed, mostly from a learned potential's proposal. Each element's binding energies are tied to one measured line, so the functionals' agreement on their size shows little, and it's their changes between members that test them. The runs have a frozen core, and on our test molecules r²SCAN's 2p shifts of Al, Si, P and S were on average 6 to 7% larger than all-electron PySCF's, by up to 0.6 eV, and some metals' were off by as large a share or more. A small shift whose initial- and final-state parts nearly cancel can be off by a larger one. A member with unlike atoms of an element gives the sort that its note names. Unless the quantity names an element, that atom can be of another element from one member to the next, as the one that binds comes first. Outside metals each face has its own zero, its vacuum level, so a change of binding energy between faces includes that of their potentials, and spectra wouldn't show it as it stands. Members can differ in their site and coverage, and their own records have the known errors."], "members": [{"member": "bare Si(100), with buckled dimers (p(2×2))", "note": "1s of O in Cl2MoO, bonded to Mo, and to Si of the surface; its own record has a doubt; its sort is unchecked against measurements. Its energy was slow to settle, probably as electrons drifted into a level that the hole pulls down, so every functional's value may include some or all of that transfer.", "r²SCAN": 536.42, "HSE06": 536.3, "PBEsol": 536.45}, {"member": "Si(100)-(2×1), with one H on each dimer atom", "note": "1s of O, bonded to 2 Si of the surface; its sort is unchecked against measurements", "r²SCAN": 536.06, "HSE06": 535.98, "PBEsol": 536.07}], "agreement": {"margin": 0.1, "all methods": {"on_each_member's_sign": {"agree": 2, "disagree": 0}, "on_each_pair's_order": {"agree": 1, "disagree": 0}}, "HSE06 against r²SCAN": {"on_each_member's_sign": {"agree": 2, "disagree": 0}, "on_each_pair's_order": {"agree": 1, "disagree": 0}, "mean_difference": -0.1, "mean_absolute_difference_as_percent_of_the_mean_size": 0.0, "mean_absolute_difference_in_changes_between_members_as_percent_of_their_mean_size": 11.1}, "PBEsol against r²SCAN": {"on_each_member's_sign": {"agree": 2, "disagree": 0}, "on_each_pair's_order": {"agree": 1, "disagree": 0}, "mean_difference": 0.02, "mean_absolute_difference_as_percent_of_the_mean_size": 0.0, "mean_absolute_difference_in_changes_between_members_as_percent_of_their_mean_size": 5.6}}}, {"quantity": "shift from free MoOCl4's O bonded to Mo, in eV", "methods_and_checks": ["Plane-wave PAW DFT in VASP 6.6.1, as the difference of total energies with and without a core hole, corrected on a surface for the hole's periodic images. Each functional takes the same structure, which r²SCAN+rVV10 in our DFT code relaxed, mostly from a learned potential's proposal. Each element's binding energies are tied to one measured line, so the functionals' agreement on their size shows little, and it's their changes between members that test them. The runs have a frozen core, and on our test molecules r²SCAN's 2p shifts of Al, Si, P and S were on average 6 to 7% larger than all-electron PySCF's, by up to 0.6 eV, and some metals' were off by as large a share or more. A small shift whose initial- and final-state parts nearly cancel can be off by a larger one. A member with unlike atoms of an element gives the sort that its note names. Unless the quantity names an element, that atom can be of another element from one member to the next, as the one that binds comes first. Outside metals each face has its own zero, its vacuum level, so a change of binding energy between faces includes that of their potentials, and spectra wouldn't show it as it stands. Members can differ in their site and coverage, and their own records have the known errors."], "members": [{"member": "bare Si(100), with buckled dimers (p(2×2))", "note": "1s of O in Cl2MoO, bonded to Mo, and to Si of the surface; counted from free MoOCl4's O bonded to Mo; its own record has a doubt; its sort is unchecked against measurements. Its energy was slow to settle, probably as electrons drifted into a level that the hole pulls down, so every functional's value may include some or all of that transfer.", "r²SCAN": -2.7, "HSE06": -2.92, "PBEsol": -2.66}, {"member": "Si(100)-(2×1), with one H on each dimer atom", "note": "1s of O, bonded to 2 Si of the surface; counted from free MoOCl4's O bonded to Mo; its sort is unchecked against measurements", "r²SCAN": -3.06, "HSE06": -3.25, "PBEsol": -3.05}], "agreement": {"margin": 0.1, "all methods": {"on_each_member's_sign": {"agree": 2, "disagree": 0}, "on_each_pair's_order": {"agree": 1, "disagree": 0}}, "HSE06 against r²SCAN": {"on_each_member's_sign": {"agree": 2, "disagree": 0}, "on_each_pair's_order": {"agree": 1, "disagree": 0}, "mean_difference": -0.205, "mean_absolute_difference_as_percent_of_the_mean_size": 7.1, "mean_absolute_difference_in_changes_between_members_as_percent_of_their_mean_size": 8.3}, "PBEsol against r²SCAN": {"on_each_member's_sign": {"agree": 2, "disagree": 0}, "on_each_pair's_order": {"agree": 1, "disagree": 0}, "mean_difference": 0.025, "mean_absolute_difference_as_percent_of_the_mean_size": 0.9, "mean_absolute_difference_in_changes_between_members_as_percent_of_their_mean_size": 8.3}}}, {"quantity": "shift from the substrate's own line, of a surface atom that the species has changed, in eV", "methods_and_checks": ["Plane-wave PAW DFT in VASP 6.6.1, as the difference of total energies with and without a core hole, corrected on a surface for the hole's periodic images. Each functional takes the same structure, which r²SCAN+rVV10 in our DFT code relaxed, mostly from a learned potential's proposal. Each element's binding energies are tied to one measured line, so the functionals' agreement on their size shows little, and it's their changes between members that test them. The runs have a frozen core, and on our test molecules r²SCAN's 2p shifts of Al, Si, P and S were on average 6 to 7% larger than all-electron PySCF's, by up to 0.6 eV, and some metals' were off by as large a share or more. A small shift whose initial- and final-state parts nearly cancel can be off by a larger one. A member with unlike atoms of an element gives the sort that its note names. Unless the quantity names an element, that atom can be of another element from one member to the next, as the one that binds comes first. Outside metals each face has its own zero, its vacuum level, so a change of binding energy between faces includes that of their potentials, and spectra wouldn't show it as it stands. Members can differ in their site and coverage, and their own records have the known errors."], "members": [{"member": "bare Si(100), with buckled dimers (p(2×2))", "note": "2p3/2 of surface Si bonded to 3 Si, and to O of the species; its sort is unchecked against measurements", "r²SCAN": 1.24, "HSE06": 1.24, "PBEsol": 1.14}, {"member": "Si(100)-(2×1), with one H on each dimer atom", "note": "2p3/2 of surface Si bonded to H and 2 Si, and to O of the species; the mean of 1 at 1.18 and 1 at 1.43 in r²SCAN; its sort is unchecked against measurements", "r²SCAN": 1.31, "HSE06": 1.3, "PBEsol": 1.13}], "agreement": {"margin": 0.1, "all methods": {"on_each_member's_sign": {"agree": 2, "disagree": 0}, "on_each_pair's_order": {"agree": 0, "disagree": 0, "too_close_to_tell": 1}}, "HSE06 against r²SCAN": {"on_each_member's_sign": {"agree": 2, "disagree": 0}, "on_each_pair's_order": {"agree": 0, "disagree": 0, "too_close_to_tell": 1}, "mean_difference": -0.005, "mean_absolute_difference_as_percent_of_the_mean_size": 0.4, "mean_absolute_difference_in_changes_between_members_as_percent_of_their_mean_size": null}, "PBEsol against r²SCAN": {"on_each_member's_sign": {"agree": 2, "disagree": 0}, "on_each_pair's_order": {"agree": 0, "disagree": 0, "too_close_to_tell": 1}, "mean_difference": -0.14, "mean_absolute_difference_as_percent_of_the_mean_size": 11.0, "mean_absolute_difference_in_changes_between_members_as_percent_of_their_mean_size": null}}}]}